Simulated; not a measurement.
{"material": "amorphous AlDyO₃ on 4H-SiC", "family": "amorphous insulators on GaN and silicon carbide", "design": {"channel": "4H-SiC", "host": "Dy", "guest": "Al", "share": 0.5, "nitrogen": 0}, "what": "one periodic stack of amorphous AlDyO₃ and 4H-SiC(0001), with two interfaces", "formula": "Al20Dy20C120H24O72Si120", "method": "Quenched from the melt with the learned potential PET-MAD, and partly relaxed in r²SCAN (our DFT code) with the channel's inner planes held. The barriers use this stack's line-up, HSE06 edges for the channel, and dielectric-dependent PBE0 edges for the vibrating glass. The channel is two mirrored halves, whose backs are capped with hydrogen and face each other across a gap.", "check_against_measurements": {"summary": "Barriers for holes were compared with 18 photoemission values from three groups, mostly of simple oxides on GaN. A change of insulator within one group's values was 0.63 eV off, against 1.03 eV for predicting no change, but among the metal oxides alone it was hardly better than predicting no change. Barriers for electrons failed the same check (1.6 eV off, no better than no change), and oxynitrides, the interface's own dipole and the other properties are unchecked.", "properties": {"barrier for holes": {"bar": "missed, with an error in a change of 0.63 eV, where 0.5 was allowed and predicting no change gives 1.03", "least_change_taken_as_resolved": "0.65 eV"}}, "failed": {"barrier for electrons": "an error in a change of 1.63 eV, against a bar of 0.50 and 1.60 for predicting no change"}}, "known_limit": "Against 12 measured cases on GaN and SiC, ten of this method's conduction edges were within about 0.8 eV, as often high as low. MgO's was about 3 eV too low, and that of an oxide of Al and Ti 1.5 eV too high. So a change in the barrier for electrons between insulators was no better than predicting none. Where our DFT code holds a lanthanide's 4f shell in the core, it uses pslibrary's PAW files with an added f projector. That projector was set by agreement with VASP, so a repeat in VASP isn't wholly independent.", "caveats": ["The learned potential treated Dy as Y. DFT has Dy with its 4f shell in the core, so the edges leave out any 4f levels.", "By our own rule, a cell is partly crystallised if its cations' strongest Bragg peak is over half a perfect crystal's. Glassy ones have 0.15 to 0.4 of it, and some lie between.", "The hybrid's gaps of these glasses can miss those of real films by about 2 eV either way. Silica's is 9.9 eV against a measured 8.9 (Afanas'ev and Stesmans, 2000), and MgO's barriers on GaN are 2.3 eV for holes and 0.1 for electrons, against a measured 1.2 and 2.8 (Supardan and colleagues, 2019)."], "against_photoemission": "This very pair wasn't compared. In the check's Al₂O₃ on 4H-SiC, the insulator's conduction edge over the channel's valence edge is 0.82 eV below one group's measured value, and the barrier for holes is 0.71 eV above one group's measured value. In the check's Al₂Hf₂O₇ on 4H-SiC, the insulator's conduction edge over the channel's valence edge is 0.24 eV below one group's measured value, and the barrier for holes is 1.01 eV above one group's measured value. This design may miss by another amount.", "quench_ps": 13.8, "partly_crystallised": false, "strongest_bragg_peak_of_the_cations": 0.209, "barriers_ev": {"electrons": 0.262, "holes": 2.904}, "r2scan_gap_at_one_k_point_ev": 2.476, "largest_force_left_ev_angstrom": 0.076, "structure_from_learned_potential": {"lattice_angstrom": [[9.228, 5.328, 0.0], [-9.228, 5.328, 0.0], [0.0, 0.0, 45.284]], "sites_fractional": [["Si", 0.0103, 0.5092, 0.606], ["Si", 0.1758, 0.8436, 0.6069], ["Si", 0.0058, 0.0039, 0.606], ["Si", 0.1769, 0.3407, 0.6064], ["Si", 0.348, 0.6716, 0.6044], ["Si", 0.3425, 0.1757, 0.6045], ["Si", 0.5096, 0.5046, 0.6037], ["Si", 0.6745, 0.8394, 0.6031], ["Si", 0.5047, 0.0013, 0.6056], ["Si", 0.6719, 0.3349, 0.6056], ["Si", 0.841, 0.6737, 0.6066], ["Si", 0.8437, 0.1777, 0.6065], ["C", 0.1779, 0.6754, 0.5929], ["C", 0.3403, 0.0066, 0.5917], ["C", 0.1717, 0.1708, 0.5922], ["C", 0.3413, 0.5031, 0.5909], ["C", 0.5075, 0.8386, 0.5901], ["C", 0.5082, 0.3385, 0.5904], ["C", 0.6742, 0.6713, 0.5906], ["C", 0.8415, 0.0087, 0.592], ["C", 0.673, 0.1691, 0.5921], ["C", 0.8395, 0.5046, 0.5928], ["C", 0.0074, 0.8384, 0.5918], ["C", 0.0091, 0.3408, 0.592], ["Si", 0.1685, 0.6684, 0.5503], ["Si", 0.3341, 0.0008, 0.5499], ["Si", 0.167, 0.1671, 0.55], ["Si", 0.3342, 0.5002, 0.5494], ["Si", 0.5009, 0.8342, 0.5491], ["Si", 0.5014, 0.3341, 0.5491], ["Si", 0.6679, 0.6671, 0.5493], ["Si", 0.8349, 0.002, 0.5498], ["Si", 0.6678, 0.1669, 0.55], ["Si", 0.8342, 0.5009, 0.5503], ["Si", 0.0013, 0.8341, 0.55], ["Si", 0.0014, 0.3344, 0.5501], ["C", 0.1667, 0.5, 0.5358], ["C", 0.3333, 0.8333, 0.5358], ["C", 0.1667, 1.0, 0.5358], ["C", 0.3333, 0.3333, 0.5358], ["C", 0.5, 0.6667, 0.5358], ["C", 0.5, 0.1667, 0.5358], ["C", 0.6667, 0.5, 0.5358], ["C", 0.8333, 0.8333, 0.5358], ["C", 0.6667, 1.0, 0.5358], ["C", 0.8333, 0.3333, 0.5358], ["C", 0.0, 0.6667, 0.5358], ["C", 0.0, 0.1667, 0.5358], ["Si", 0.1667, 0.5, 0.494], ["Si", 0.3333, 0.8333, 0.494], ["Si", 0.1667, 1.0, 0.494], ["Si", 0.3333, 0.3333, 0.494], ["Si", 0.5, 0.6667, 0.494], ["Si", 0.5, 0.1667, 0.494], ["Si", 0.6667, 0.5, 0.494], ["Si", 0.8333, 0.8333, 0.494], ["Si", 0.6667, 1.0, 0.494], ["Si", 0.8333, 0.3333, 0.494], ["Si", 0.0, 0.6667, 0.494], ["Si", 0.0, 0.1667, 0.494], ["C", 0.1667, 0.6667, 0.48], ["C", 0.3333, 0.0, 0.48], ["C", 0.1667, 0.1667, 0.48], ["C", 0.3333, 0.5, 0.48], ["C", 0.5, 0.8333, 0.48], ["C", 0.5, 0.3333, 0.48], ["C", 0.6667, 0.6667, 0.48], ["C", 0.8333, 0.0, 0.48], ["C", 0.6667, 0.1667, 0.48], ["C", 0.8333, 0.5, 0.48], ["C", 0.0, 0.8333, 0.48], ["C", 0.0, 0.3333, 0.48], ["Si", 0.1667, 0.6667, 0.4383], ["Si", 0.3333, 0.0, 0.4383], ["Si", 0.1667, 0.1667, 0.4383], ["Si", 0.3333, 0.5, 0.4383], ["Si", 0.5, 0.8333, 0.4383], ["Si", 0.5, 0.3333, 0.4383], ["Si", 0.6667, 0.6667, 0.4383], ["Si", 0.8333, 0.0, 0.4383], ["Si", 0.6667, 0.1667, 0.4383], ["Si", 0.8333, 0.5, 0.4383], ["Si", 0.0, 0.8333, 0.4383], ["Si", 0.0, 0.3333, 0.4383], ["C", 1.0, 0.5, 0.4246], ["C", 0.1667, 0.8333, 0.4246], ["C", 0.0, 0.0, 0.4246], ["C", 0.1667, 0.3333, 0.4246], ["C", 0.3333, 0.6667, 0.4246], ["C", 0.3333, 0.1667, 0.4246], ["C", 0.5, 0.5, 0.4246], ["C", 0.6667, 0.8333, 0.4246], ["C", 0.5, 1.0, 0.4246], ["C", 0.6667, 0.3333, 0.4246], ["C", 0.8333, 0.6667, 0.4246], ["C", 0.8333, 0.1667, 0.4246], ["Si", 1.0, 0.5, 0.3828], ["Si", 0.1667, 0.8333, 0.3828], ["Si", 0.0, 0.0, 0.3828], ["Si", 0.1667, 0.3333, 0.3828], ["Si", 0.3333, 0.6667, 0.3828], ["Si", 0.3333, 0.1667, 0.3828], ["Si", 0.5, 0.5, 0.3828], ["Si", 0.6667, 0.8333, 0.3828], ["Si", 0.5, 1.0, 0.3828], ["Si", 0.6667, 0.3333, 0.3828], ["Si", 0.8333, 0.6667, 0.3828], ["Si", 0.8333, 0.1667, 0.3828], ["C", 0.1667, 0.6667, 0.3688], ["C", 0.3333, 0.0, 0.3688], ["C", 0.1667, 0.1667, 0.3688], ["C", 0.3333, 0.5, 0.3688], ["C", 0.5, 0.8333, 0.3688], ["C", 0.5, 0.3333, 0.3688], ["C", 0.6667, 0.6667, 0.3688], ["C", 0.8333, 0.0, 0.3688], ["C", 0.6667, 0.1667, 0.3688], ["C", 0.8333, 0.5, 0.3688], ["C", 0.0, 0.8333, 0.3688], ["C", 0.0, 0.3333, 0.3688], ["H", 0.1667, 0.6667, 0.3452], ["H", 0.3333, 0.0, 0.3452], ["H", 0.1667, 0.1667, 0.3452], ["H", 0.3333, 0.5, 0.3452], ["H", 0.5, 0.8333, 0.3452], ["H", 0.5, 0.3333, 0.3452], ["H", 0.6667, 0.6667, 0.3452], ["H", 0.8333, 0.0, 0.3452], ["H", 0.6667, 0.1667, 0.3452], ["H", 0.8333, 0.5, 0.3452], ["H", 0.0, 0.8333, 0.3452], ["H", 0.0, 0.3333, 0.3452], ["Si", 0.9922, 0.4979, 0.9991], ["Si", 0.1629, 0.8312, 0.0004], ["Si", 0.9947, 0.9971, 0.9988], ["Si", 0.1564, 0.3298, 0.0003], ["Si", 0.3275, 0.6643, 0.9999], ["Si", 0.328, 0.1685, 0.998], ["Si", 0.4955, 0.501, 0.9991], ["Si", 0.6629, 0.8367, 0.9994], ["Si", 0.4965, 0.0019, 0.0001], ["Si", 0.661, 0.3338, 0.0003], ["Si", 0.8277, 0.6656, 0.0006], ["Si", 0.8271, 0.166, 0.0011], ["C", 0.1615, 0.6637, 0.0136], ["C", 0.3297, 0.0013, 0.0128], ["C", 0.1614, 0.1651, 0.0132], ["C", 0.3278, 0.4978, 0.0132], ["C", 0.4943, 0.8335, 0.0132], ["C", 0.4944, 0.3342, 0.013], ["C", 0.6615, 0.6677, 0.0135], ["C", 0.8305, 0.0003, 0.0136], ["C", 0.661, 0.166, 0.0146], ["C", 0.8286, 0.4996, 0.014], ["C", 0.9966, 0.8321, 0.0137], ["C", 0.9935, 0.3332, 0.0141], ["Si", 0.1656, 0.6659, 0.0555], ["Si", 0.3329, 0.0007, 0.0552], ["Si", 0.1659, 0.1663, 0.0551], ["Si", 0.3326, 0.4995, 0.0553], ["Si", 0.4991, 0.8335, 0.0554], ["Si", 0.4988, 0.3336, 0.0551], ["Si", 0.6656, 0.6667, 0.0553], ["Si", 0.8332, 1.0, 0.0554], ["Si", 0.6655, 0.1664, 0.0559], ["Si", 0.8328, 0.4999, 0.0556], ["Si", 0.9995, 0.8333, 0.0555], ["Si", 0.9989, 0.3335, 0.0557], ["C", 0.1667, 0.5, 0.0694], ["C", 0.3333, 0.8333, 0.0694], ["C", 0.1667, 1.0, 0.0694], ["C", 0.3333, 0.3333, 0.0694], ["C", 0.5, 0.6667, 0.0694], ["C", 0.5, 0.1667, 0.0694], ["C", 0.6667, 0.5, 0.0694], ["C", 0.8333, 0.8333, 0.0694], ["C", 0.6667, 1.0, 0.0694], ["C", 0.8333, 0.3333, 0.0694], ["C", 0.0, 0.6667, 0.0694], ["C", 0.0, 0.1667, 0.0694], ["Si", 0.1667, 0.5, 0.1112], ["Si", 0.3333, 0.8333, 0.1112], ["Si", 0.1667, 1.0, 0.1112], ["Si", 0.3333, 0.3333, 0.1112], ["Si", 0.5, 0.6667, 0.1112], ["Si", 0.5, 0.1667, 0.1112], ["Si", 0.6667, 0.5, 0.1112], ["Si", 0.8333, 0.8333, 0.1112], ["Si", 0.6667, 1.0, 0.1112], ["Si", 0.8333, 0.3333, 0.1112], ["Si", 0.0, 0.6667, 0.1112], ["Si", 0.0, 0.1667, 0.1112], ["C", 0.1667, 0.6667, 0.1251], ["C", 0.3333, 0.0, 0.1251], ["C", 0.1667, 0.1667, 0.1251], ["C", 0.3333, 0.5, 0.1251], ["C", 0.5, 0.8333, 0.1251], ["C", 0.5, 0.3333, 0.1251], ["C", 0.6667, 0.6667, 0.1251], ["C", 0.8333, 0.0, 0.1251], ["C", 0.6667, 0.1667, 0.1251], ["C", 0.8333, 0.5, 0.1251], ["C", 0.0, 0.8333, 0.1251], ["C", 0.0, 0.3333, 0.1251], ["Si", 0.1667, 0.6667, 0.1668], ["Si", 0.3333, 0.0, 0.1668], ["Si", 0.1667, 0.1667, 0.1668], ["Si", 0.3333, 0.5, 0.1668], ["Si", 0.5, 0.8333, 0.1668], ["Si", 0.5, 0.3333, 0.1668], ["Si", 0.6667, 0.6667, 0.1668], ["Si", 0.8333, 0.0, 0.1668], ["Si", 0.6667, 0.1667, 0.1668], ["Si", 0.8333, 0.5, 0.1668], ["Si", 0.0, 0.8333, 0.1668], ["Si", 0.0, 0.3333, 0.1668], ["C", 1.0, 0.5, 0.1806], ["C", 0.1667, 0.8333, 0.1806], ["C", 0.0, 0.0, 0.1806], ["C", 0.1667, 0.3333, 0.1806], ["C", 0.3333, 0.6667, 0.1806], ["C", 0.3333, 0.1667, 0.1806], ["C", 0.5, 0.5, 0.1806], ["C", 0.6667, 0.8333, 0.1806], ["C", 0.5, 1.0, 0.1806], ["C", 0.6667, 0.3333, 0.1806], ["C", 0.8333, 0.6667, 0.1806], ["C", 0.8333, 0.1667, 0.1806], ["Si", 1.0, 0.5, 0.2224], ["Si", 0.1667, 0.8333, 0.2224], ["Si", 0.0, 0.0, 0.2224], ["Si", 0.1667, 0.3333, 0.2224], ["Si", 0.3333, 0.6667, 0.2224], ["Si", 0.3333, 0.1667, 0.2224], ["Si", 0.5, 0.5, 0.2224], ["Si", 0.6667, 0.8333, 0.2224], ["Si", 0.5, 1.0, 0.2224], ["Si", 0.6667, 0.3333, 0.2224], ["Si", 0.8333, 0.6667, 0.2224], ["Si", 0.8333, 0.1667, 0.2224], ["C", 0.1667, 0.6667, 0.2363], ["C", 0.3333, 0.0, 0.2363], ["C", 0.1667, 0.1667, 0.2363], ["C", 0.3333, 0.5, 0.2363], ["C", 0.5, 0.8333, 0.2363], ["C", 0.5, 0.3333, 0.2363], ["C", 0.6667, 0.6667, 0.2363], ["C", 0.8333, 0.0, 0.2363], ["C", 0.6667, 0.1667, 0.2363], ["C", 0.8333, 0.5, 0.2363], ["C", 0.0, 0.8333, 0.2363], ["C", 0.0, 0.3333, 0.2363], ["H", 0.1667, 0.6667, 0.26], ["H", 0.3333, 0.0, 0.26], ["H", 0.1667, 0.1667, 0.26], ["H", 0.3333, 0.5, 0.26], ["H", 0.5, 0.8333, 0.26], ["H", 0.5, 0.3333, 0.26], ["H", 0.6667, 0.6667, 0.26], ["H", 0.8333, 0.0, 0.26], ["H", 0.6667, 0.1667, 0.26], ["H", 0.8333, 0.5, 0.26], ["H", 0.0, 0.8333, 0.26], ["H", 0.0, 0.3333, 0.26], ["Dy", 0.9853, 0.675, 0.9335], ["Dy", 0.7771, 0.6667, 0.86], ["O", 0.6537, 0.3207, 0.6417], ["O", 0.7243, 0.4144, 0.8015], ["Dy", 0.7559, 0.3214, 0.8454], ["O", 0.5185, 0.5043, 0.641], ["O", 0.8849, 0.4099, 0.7499], ["O", 0.0617, 0.9508, 0.7803], ["Al", 0.659, 0.1777, 0.9477], ["Dy", 0.3178, 0.7931, 0.6717], ["Dy", 0.0142, 0.7767, 0.737], ["O", 0.8963, 0.8087, 0.8223], ["Dy", 0.1089, 0.0113, 0.8294], ["Al", 0.175, 0.1309, 0.766], ["Al", 0.7585, 0.4063, 0.7207], ["O", 0.17, 0.8793, 0.9102], ["O", 0.4252, 0.567, 0.8062], ["O", 0.738, 0.2282, 0.9134], ["Dy", 0.6597, 0.1066, 0.6767], ["O", 0.4638, 0.4203, 0.7502], ["O", 0.5807, 0.4217, 0.695], ["O", 0.6606, 0.8433, 0.9637], ["O", 0.6253, 0.4381, 0.8614], ["O", 0.4918, 0.5104, 0.9621], ["Al", 0.3843, 0.5134, 0.7665], ["O", 0.2234, 0.3429, 0.8532], ["O", 0.1953, 0.6075, 0.8439], ["O", 0.6707, 0.8114, 0.858], ["O", 0.1047, 0.2372, 0.9089], ["O", 0.5048, 0.0134, 0.9621], ["O", 0.8223, 0.663, 0.9644], ["O", 0.1833, 0.861, 0.8418], ["Al", 0.2659, 0.9371, 0.8764], ["O", 0.1884, 0.351, 0.6421], ["O", 0.3248, 0.6608, 0.963], ["O", 0.261, 0.2156, 0.801], ["O", 0.8531, 0.2023, 0.6434], ["O", 0.9765, 0.9153, 0.698], ["O", 0.46, 0.8379, 0.818], ["Al", 0.4349, 0.2787, 0.7172], ["O", 0.9677, 0.3395, 0.8735], ["Dy", 0.425, 0.0026, 0.7323], ["Al", 0.8955, 0.4666, 0.7862], ["Al", 0.5339, 0.7601, 0.7942], ["O", 0.2834, 0.2703, 0.6949], ["O", 0.9545, 0.0804, 0.8488], ["O", 0.6956, 0.0901, 0.835], ["Dy", 0.4087, 0.3011, 0.849], ["O", 0.4952, 0.1672, 0.8297], ["O", 0.594, 0.2652, 0.7365], ["Dy", 0.1534, 0.0714, 0.9304], ["Dy", 0.9568, 0.3182, 0.9301], ["O", 0.1667, 0.8235, 0.964], ["O", 0.1022, 0.4073, 0.6908], ["Al", 0.8949, 0.9855, 0.7229], ["O", 0.8258, 0.3389, 0.6928], ["O", 0.0343, 0.1275, 0.7455], ["O", 0.1963, 0.4231, 0.7648], ["Al", 0.8659, 0.8605, 0.7866], ["Dy", 0.6244, 0.6252, 0.7231], ["Al", 0.5193, 0.3433, 0.6596], ["Dy", 0.3089, 0.4818, 0.9353], ["O", 0.3983, 0.8901, 0.8852], ["O", 0.0315, 0.6543, 0.79], ["O", 0.3565, 0.2002, 0.6405], ["O", 0.8394, 0.7155, 0.9048], ["O", 0.4353, 0.1358, 0.6914], ["O", 0.8437, 0.6927, 0.6422], ["Dy", 0.3409, 0.8332, 0.9337], ["O", 0.3192, 0.1677, 0.9619], ["O", 0.9508, 0.3787, 0.8117], ["O", 0.9984, 0.9939, 0.6427], ["O", 0.4131, 0.5745, 0.6896], ["O", 0.6799, 0.8324, 0.6392], ["O", 0.811, 0.1705, 0.9649], ["Al", 0.54, 0.6721, 0.6606], ["O", 0.2602, 0.101, 0.8723], ["O", 0.0207, 0.5164, 0.642], ["O", 0.8186, 0.5919, 0.726], ["Al", 0.9595, 0.3696, 0.6653], ["O", 0.1902, 0.8632, 0.6434], ["Dy", 0.2004, 0.0425, 0.6749], ["O", 0.3128, 0.1336, 0.7449], ["Al", 0.2605, 0.4077, 0.6782], ["O", 0.9934, 0.9883, 0.9628], ["O", 0.9475, 0.5824, 0.8556], ["O", 0.6544, 0.3212, 0.9646], ["Al", 0.0651, 0.5289, 0.8732], ["O", 0.4656, 0.6441, 0.9059], ["Al", 0.8499, 0.8382, 0.6621], ["Dy", 0.4387, 0.733, 0.8636], ["O", 0.5023, 0.6988, 0.7572], ["O", 0.8236, 0.8299, 0.7485], ["Al", 0.5276, 0.0273, 0.8157], ["O", 0.697, 0.7565, 0.6859], ["O", 0.1252, 0.5752, 0.9096], ["O", 0.4985, 0.9839, 0.6415], ["O", 0.5031, 0.0507, 0.7785], ["Al", 0.0871, 0.6851, 0.8272], ["Dy", 0.1699, 0.4208, 0.8131], ["Al", 0.0577, 0.2373, 0.8716], ["O", 0.7261, 0.8928, 0.7995], ["Al", 0.7668, 0.9724, 0.8373], ["O", 0.8247, 0.09, 0.7098], ["Dy", 0.5151, 0.2673, 0.7808], ["Dy", 0.6691, 0.6958, 0.9352], ["O", 0.2073, 0.8455, 0.711], ["Dy", 0.9951, 0.3043, 0.7313], ["O", 0.1398, 0.3285, 0.9642], ["O", 0.9836, 0.4959, 0.9627], ["O", 0.3824, 0.6755, 0.6403], ["O", 0.5009, 0.9116, 0.6997]]}, "structure_after_r2scan": {"lattice_angstrom": [[9.228, 5.328, 0.0], [-9.228, 5.328, 0.0], [0.0, 0.0, 45.284]], "sites_fractional": [["Si", 0.0059, 0.504, 0.6064], ["Si", 0.1711, 0.8418, 0.6061], ["Si", 0.9969, 0.9964, 0.6055], ["Si", 0.1747, 0.3355, 0.6068], ["Si", 0.3431, 0.6694, 0.6057], ["Si", 0.3418, 0.1735, 0.6043], ["Si", 0.5076, 0.5046, 0.6031], ["Si", 0.6693, 0.837, 0.6043], ["Si", 0.5034, 0.0008, 0.6061], ["Si", 0.6733, 0.3361, 0.6044], ["Si", 0.838, 0.6684, 0.6054], ["Si", 0.8423, 0.1743, 0.605], ["C", 0.1738, 0.6724, 0.5936], ["C", 0.3389, 0.0049, 0.5916], ["C", 0.1681, 0.1656, 0.5927], ["C", 0.338, 0.5016, 0.5915], ["C", 0.5035, 0.8358, 0.5908], ["C", 0.5063, 0.3379, 0.5902], ["C", 0.6723, 0.6714, 0.5908], ["C", 0.8361, 0.004, 0.5916], ["C", 0.6714, 0.1679, 0.5918], ["C", 0.8394, 0.503, 0.5915], ["C", 0.0032, 0.835, 0.5911], ["C", 0.0089, 0.3387, 0.5918], ["Si", 0.1679, 0.6677, 0.5505], ["Si", 0.3342, 0.0007, 0.5499], ["Si", 0.1663, 0.1659, 0.5502], ["Si", 0.3336, 0.5002, 0.5497], ["Si", 0.5003, 0.8337, 0.5495], ["Si", 0.501, 0.334, 0.549], ["Si", 0.6676, 0.6675, 0.5493], ["Si", 0.8336, 0.0006, 0.5496], ["Si", 0.6672, 0.1664, 0.5499], ["Si", 0.8345, 0.5006, 0.5498], ["Si", 0.0007, 0.8335, 0.5497], ["Si", 0.0018, 0.3344, 0.55], ["C", 0.1667, 0.5, 0.5358], ["C", 0.3333, 0.8333, 0.5358], ["C", 0.1667, 1.0, 0.5358], ["C", 0.3333, 0.3333, 0.5358], ["C", 0.5, 0.6667, 0.5358], ["C", 0.5, 0.1667, 0.5358], ["C", 0.6667, 0.5, 0.5358], ["C", 0.8333, 0.8333, 0.5358], ["C", 0.6667, 1.0, 0.5358], ["C", 0.8333, 0.3333, 0.5358], ["C", 0.0, 0.6667, 0.5358], ["C", 0.0, 0.1667, 0.5358], ["Si", 0.1667, 0.5, 0.494], ["Si", 0.3333, 0.8333, 0.494], ["Si", 0.1667, 1.0, 0.494], ["Si", 0.3333, 0.3333, 0.494], ["Si", 0.5, 0.6667, 0.494], ["Si", 0.5, 0.1667, 0.494], ["Si", 0.6667, 0.5, 0.494], ["Si", 0.8333, 0.8333, 0.494], ["Si", 0.6667, 1.0, 0.494], ["Si", 0.8333, 0.3333, 0.494], ["Si", 0.0, 0.6667, 0.494], ["Si", 0.0, 0.1667, 0.494], ["C", 0.1667, 0.6667, 0.48], ["C", 0.3333, 0.0, 0.48], ["C", 0.1667, 0.1667, 0.48], ["C", 0.3333, 0.5, 0.48], ["C", 0.5, 0.8333, 0.48], ["C", 0.5, 0.3333, 0.48], ["C", 0.6667, 0.6667, 0.48], ["C", 0.8333, 0.0, 0.48], ["C", 0.6667, 0.1667, 0.48], ["C", 0.8333, 0.5, 0.48], ["C", 0.0, 0.8333, 0.48], ["C", 0.0, 0.3333, 0.48], ["Si", 0.1667, 0.6667, 0.4383], ["Si", 0.3333, 0.0, 0.4383], ["Si", 0.1667, 0.1667, 0.4383], ["Si", 0.3333, 0.5, 0.4383], ["Si", 0.5, 0.8333, 0.4383], ["Si", 0.5, 0.3333, 0.4383], ["Si", 0.6667, 0.6667, 0.4383], ["Si", 0.8333, 0.0, 0.4383], ["Si", 0.6667, 0.1667, 0.4383], ["Si", 0.8333, 0.5, 0.4383], ["Si", 0.0, 0.8333, 0.4383], ["Si", 0.0, 0.3333, 0.4383], ["C", 1.0, 0.5, 0.4246], ["C", 0.1667, 0.8333, 0.4246], ["C", 0.0, 0.0, 0.4246], ["C", 0.1667, 0.3333, 0.4246], ["C", 0.3333, 0.6667, 0.4246], ["C", 0.3333, 0.1667, 0.4246], ["C", 0.5, 0.5, 0.4246], ["C", 0.6667, 0.8333, 0.4246], ["C", 0.5, 1.0, 0.4246], ["C", 0.6667, 0.3333, 0.4246], ["C", 0.8333, 0.6667, 0.4246], ["C", 0.8333, 0.1667, 0.4246], ["Si", 1.0, 0.5, 0.3828], ["Si", 0.1667, 0.8333, 0.3828], ["Si", 0.0, 0.0, 0.3828], ["Si", 0.1667, 0.3333, 0.3828], ["Si", 0.3333, 0.6667, 0.3828], ["Si", 0.3333, 0.1667, 0.3828], ["Si", 0.5, 0.5, 0.3828], ["Si", 0.6667, 0.8333, 0.3828], ["Si", 0.5, 1.0, 0.3828], ["Si", 0.6667, 0.3333, 0.3828], ["Si", 0.8333, 0.6667, 0.3828], ["Si", 0.8333, 0.1667, 0.3828], ["C", 0.1667, 0.6667, 0.3688], ["C", 0.3333, 0.0, 0.3688], ["C", 0.1667, 0.1667, 0.3688], ["C", 0.3333, 0.5, 0.3688], ["C", 0.5, 0.8333, 0.3688], ["C", 0.5, 0.3333, 0.3688], ["C", 0.6667, 0.6667, 0.3688], ["C", 0.8333, 0.0, 0.3688], ["C", 0.6667, 0.1667, 0.3688], ["C", 0.8333, 0.5, 0.3688], ["C", 0.0, 0.8333, 0.3688], ["C", 0.0, 0.3333, 0.3688], ["H", 0.1667, 0.6667, 0.3452], ["H", 0.3333, 0.0, 0.3452], ["H", 0.1667, 0.1667, 0.3452], ["H", 0.3333, 0.5, 0.3452], ["H", 0.5, 0.8333, 0.3452], ["H", 0.5, 0.3333, 0.3452], ["H", 0.6667, 0.6667, 0.3452], ["H", 0.8333, 0.0, 0.3452], ["H", 0.6667, 0.1667, 0.3452], ["H", 0.8333, 0.5, 0.3452], ["H", 0.0, 0.8333, 0.3452], ["H", 0.0, 0.3333, 0.3452], ["Si", 0.9917, 0.4915, 0.9993], ["Si", 0.1614, 0.8284, 0.0003], ["Si", 0.9931, 0.9936, 0.9995], ["Si", 0.1546, 0.3239, 0.0001], ["Si", 0.3271, 0.6623, 0.0004], ["Si", 0.3267, 0.1639, 0.9981], ["Si", 0.4955, 0.4974, 0.9995], ["Si", 0.6623, 0.8321, 0.9986], ["Si", 0.4965, 0.0004, 0.0007], ["Si", 0.6609, 0.3322, 0.0004], ["Si", 0.8294, 0.6627, 0.0006], ["Si", 0.8257, 0.162, 0.0016], ["C", 0.1605, 0.661, 0.0134], ["C", 0.3288, 0.9977, 0.013], ["C", 0.161, 0.1617, 0.0134], ["C", 0.3267, 0.4949, 0.0129], ["C", 0.4948, 0.8313, 0.013], ["C", 0.4936, 0.3307, 0.0131], ["C", 0.6623, 0.6647, 0.0133], ["C", 0.8283, 0.9964, 0.0137], ["C", 0.6608, 0.1646, 0.0148], ["C", 0.8291, 0.4966, 0.014], ["C", 0.9963, 0.8295, 0.014], ["C", 0.9932, 0.3285, 0.0144], ["Si", 0.1652, 0.6654, 0.0554], ["Si", 0.3325, 0.9999, 0.0552], ["Si", 0.1658, 0.1657, 0.0552], ["Si", 0.3321, 0.4988, 0.0552], ["Si", 0.4993, 0.8332, 0.0553], ["Si", 0.4986, 0.3328, 0.0552], ["Si", 0.666, 0.6664, 0.0552], ["Si", 0.8326, 0.9991, 0.0554], ["Si", 0.6654, 0.1663, 0.056], ["Si", 0.8328, 0.4994, 0.0555], ["Si", 0.9995, 0.8327, 0.0555], ["Si", 0.9989, 0.3326, 0.0558], ["C", 0.1667, 0.5, 0.0694], ["C", 0.3333, 0.8333, 0.0694], ["C", 0.1667, 1.0, 0.0694], ["C", 0.3333, 0.3333, 0.0694], ["C", 0.5, 0.6667, 0.0694], ["C", 0.5, 0.1667, 0.0694], ["C", 0.6667, 0.5, 0.0694], ["C", 0.8333, 0.8333, 0.0694], ["C", 0.6667, 1.0, 0.0694], ["C", 0.8333, 0.3333, 0.0694], ["C", 0.0, 0.6667, 0.0694], ["C", 0.0, 0.1667, 0.0694], ["Si", 0.1667, 0.5, 0.1112], ["Si", 0.3333, 0.8333, 0.1112], ["Si", 0.1667, 1.0, 0.1112], ["Si", 0.3333, 0.3333, 0.1112], ["Si", 0.5, 0.6667, 0.1112], ["Si", 0.5, 0.1667, 0.1112], ["Si", 0.6667, 0.5, 0.1112], ["Si", 0.8333, 0.8333, 0.1112], ["Si", 0.6667, 1.0, 0.1112], ["Si", 0.8333, 0.3333, 0.1112], ["Si", 0.0, 0.6667, 0.1112], ["Si", 0.0, 0.1667, 0.1112], ["C", 0.1667, 0.6667, 0.1251], ["C", 0.3333, 0.0, 0.1251], ["C", 0.1667, 0.1667, 0.1251], ["C", 0.3333, 0.5, 0.1251], ["C", 0.5, 0.8333, 0.1251], ["C", 0.5, 0.3333, 0.1251], ["C", 0.6667, 0.6667, 0.1251], ["C", 0.8333, 0.0, 0.1251], ["C", 0.6667, 0.1667, 0.1251], ["C", 0.8333, 0.5, 0.1251], ["C", 0.0, 0.8333, 0.1251], ["C", 0.0, 0.3333, 0.1251], ["Si", 0.1667, 0.6667, 0.1668], ["Si", 0.3333, 0.0, 0.1668], ["Si", 0.1667, 0.1667, 0.1668], ["Si", 0.3333, 0.5, 0.1668], ["Si", 0.5, 0.8333, 0.1668], ["Si", 0.5, 0.3333, 0.1668], ["Si", 0.6667, 0.6667, 0.1668], ["Si", 0.8333, 0.0, 0.1668], ["Si", 0.6667, 0.1667, 0.1668], ["Si", 0.8333, 0.5, 0.1668], ["Si", 0.0, 0.8333, 0.1668], ["Si", 0.0, 0.3333, 0.1668], ["C", 1.0, 0.5, 0.1806], ["C", 0.1667, 0.8333, 0.1806], ["C", 0.0, 0.0, 0.1806], ["C", 0.1667, 0.3333, 0.1806], ["C", 0.3333, 0.6667, 0.1806], ["C", 0.3333, 0.1667, 0.1806], ["C", 0.5, 0.5, 0.1806], ["C", 0.6667, 0.8333, 0.1806], ["C", 0.5, 1.0, 0.1806], ["C", 0.6667, 0.3333, 0.1806], ["C", 0.8333, 0.6667, 0.1806], ["C", 0.8333, 0.1667, 0.1806], ["Si", 1.0, 0.5, 0.2224], ["Si", 0.1667, 0.8333, 0.2224], ["Si", 0.0, 0.0, 0.2224], ["Si", 0.1667, 0.3333, 0.2224], ["Si", 0.3333, 0.6667, 0.2224], ["Si", 0.3333, 0.1667, 0.2224], ["Si", 0.5, 0.5, 0.2224], ["Si", 0.6667, 0.8333, 0.2224], ["Si", 0.5, 1.0, 0.2224], ["Si", 0.6667, 0.3333, 0.2224], ["Si", 0.8333, 0.6667, 0.2224], ["Si", 0.8333, 0.1667, 0.2224], ["C", 0.1667, 0.6667, 0.2363], ["C", 0.3333, 0.0, 0.2363], ["C", 0.1667, 0.1667, 0.2363], ["C", 0.3333, 0.5, 0.2363], ["C", 0.5, 0.8333, 0.2363], ["C", 0.5, 0.3333, 0.2363], ["C", 0.6667, 0.6667, 0.2363], ["C", 0.8333, 0.0, 0.2363], ["C", 0.6667, 0.1667, 0.2363], ["C", 0.8333, 0.5, 0.2363], ["C", 0.0, 0.8333, 0.2363], ["C", 0.0, 0.3333, 0.2363], ["H", 0.1667, 0.6667, 0.26], ["H", 0.3333, 0.0, 0.26], ["H", 0.1667, 0.1667, 0.26], ["H", 0.3333, 0.5, 0.26], ["H", 0.5, 0.8333, 0.26], ["H", 0.5, 0.3333, 0.26], ["H", 0.6667, 0.6667, 0.26], ["H", 0.8333, 0.0, 0.26], ["H", 0.6667, 0.1667, 0.26], ["H", 0.8333, 0.5, 0.26], ["H", 0.0, 0.8333, 0.26], ["H", 0.0, 0.3333, 0.26], ["Dy", 0.9802, 0.6418, 0.9336], ["Dy", 0.7573, 0.6094, 0.8604], ["O", 0.6651, 0.3363, 0.6402], ["O", 0.7181, 0.3543, 0.8013], ["Dy", 0.7407, 0.2673, 0.8465], ["O", 0.5184, 0.5068, 0.6403], ["O", 0.8757, 0.3391, 0.7499], ["O", 0.0521, 0.8885, 0.7819], ["Al", 0.6609, 0.1787, 0.9484], ["Dy", 0.3047, 0.8036, 0.6714], ["Dy", 0.0044, 0.6939, 0.7422], ["O", 0.88, 0.7407, 0.8218], ["Dy", 0.0884, 0.9482, 0.8306], ["Al", 0.1589, 0.0712, 0.7688], ["Al", 0.75, 0.3383, 0.7222], ["O", 0.1628, 0.8366, 0.9099], ["O", 0.4147, 0.514, 0.806], ["O", 0.7325, 0.2143, 0.9134], ["Dy", 0.6838, 0.0352, 0.6744], ["O", 0.4577, 0.3721, 0.7504], ["O", 0.5342, 0.3657, 0.6936], ["O", 0.6566, 0.8303, 0.9628], ["O", 0.61, 0.3812, 0.8604], ["O", 0.4923, 0.5045, 0.9628], ["Al", 0.3771, 0.4638, 0.7662], ["O", 0.2094, 0.2907, 0.8559], ["O", 0.1822, 0.5505, 0.8433], ["O", 0.6549, 0.7564, 0.8568], ["O", 0.0649, 0.1614, 0.9093], ["O", 0.5057, 0.0147, 0.9627], ["O", 0.8301, 0.6584, 0.9644], ["O", 0.1664, 0.7989, 0.8423], ["Al", 0.2534, 0.8848, 0.8757], ["O", 0.1889, 0.3344, 0.6427], ["O", 0.3241, 0.6603, 0.9631], ["O", 0.2307, 0.1595, 0.8041], ["O", 0.8568, 0.1893, 0.6415], ["O", 0.9748, 0.8725, 0.6962], ["O", 0.4499, 0.7865, 0.8172], ["Al", 0.4025, 0.2228, 0.7174], ["O", 0.9501, 0.2809, 0.8736], ["Dy", 0.4071, 0.9489, 0.7331], ["Al", 0.8859, 0.3966, 0.7864], ["Al", 0.5254, 0.7072, 0.7943], ["O", 0.2413, 0.2409, 0.7004], ["O", 0.9387, 0.0221, 0.8485], ["O", 0.6808, 0.0359, 0.8354], ["Dy", 0.3904, 0.2449, 0.8481], ["O", 0.4788, 0.112, 0.8288], ["O", 0.5734, 0.2092, 0.7338], ["Dy", 0.1458, 0.032, 0.9323], ["Dy", 0.9537, 0.2783, 0.9291], ["O", 0.1634, 0.8219, 0.9635], ["O", 0.0856, 0.3848, 0.6905], ["Al", 0.8941, 0.9265, 0.7241], ["O", 0.8004, 0.2745, 0.6914], ["O", 0.0158, 0.0649, 0.7494], ["O", 0.1889, 0.3707, 0.7647], ["Al", 0.8548, 0.8005, 0.7866], ["Dy", 0.6138, 0.5714, 0.7211], ["Al", 0.5254, 0.3499, 0.6558], ["Dy", 0.3069, 0.4809, 0.9372], ["O", 0.3923, 0.8495, 0.8858], ["O", 0.0172, 0.5887, 0.7893], ["O", 0.3617, 0.1993, 0.6407], ["O", 0.8292, 0.6697, 0.9045], ["O", 0.3511, 0.0517, 0.6955], ["O", 0.838, 0.6753, 0.641], ["Dy", 0.3491, 0.8357, 0.9354], ["O", 0.3158, 0.1567, 0.962], ["O", 0.9425, 0.3163, 0.8127], ["O", 0.9746, 0.9749, 0.6421], ["O", 0.4076, 0.5458, 0.6902], ["O", 0.6664, 0.8326, 0.6412], ["O", 0.806, 0.1619, 0.9656], ["Al", 0.5255, 0.662, 0.6621], ["O", 0.2463, 0.0459, 0.8708], ["O", 0.0077, 0.4997, 0.6424], ["O", 0.8, 0.5219, 0.7256], ["Al", 0.9435, 0.3491, 0.665], ["O", 0.1778, 0.8643, 0.6422], ["Dy", 0.1768, 0.048, 0.6709], ["O", 0.3051, 0.0905, 0.7493], ["Al", 0.2475, 0.3894, 0.6796], ["O", 0.9874, 0.9809, 0.9638], ["O", 0.9327, 0.5225, 0.8556], ["O", 0.6568, 0.3227, 0.9647], ["Al", 0.053, 0.4697, 0.8726], ["O", 0.4694, 0.6072, 0.905], ["Al", 0.8498, 0.8111, 0.6638], ["Dy", 0.4245, 0.6859, 0.8638], ["O", 0.4994, 0.6475, 0.7573], ["O", 0.8193, 0.7668, 0.7483], ["Al", 0.5171, 0.9763, 0.8149], ["O", 0.6892, 0.7278, 0.6859], ["O", 0.1189, 0.5157, 0.9088], ["O", 0.4988, 0.9857, 0.642], ["O", 0.5025, 0.0058, 0.7778], ["Al", 0.0692, 0.6238, 0.8271], ["Dy", 0.1614, 0.3589, 0.8134], ["Al", 0.0386, 0.1774, 0.872], ["O", 0.7188, 0.8386, 0.7992], ["Al", 0.7521, 0.9187, 0.8368], ["O", 0.8386, 0.0388, 0.7082], ["Dy", 0.5097, 0.2176, 0.7797], ["Dy", 0.6696, 0.6774, 0.9352], ["O", 0.1958, 0.7608, 0.7185], ["Dy", 0.0062, 0.2526, 0.73], ["O", 0.1362, 0.3154, 0.9639], ["O", 0.9848, 0.4797, 0.963], ["O", 0.3698, 0.6719, 0.6423], ["O", 0.4971, 0.8818, 0.6984]]}, "definitions": "The barrier for holes is the channel's valence edge less the insulator's, and that for electrons is the insulator's conduction edge less the channel's. By our own rule, the glass's valence edge passes over one filled level for every 20 anions, which in oxides usually puts it 0.2 to 0.7 eV under the highest, and with nitrogen can put it further. Its conduction edge passes over up to as many empty levels that are spread over fewer than ten atoms.", "run_times": ["r²SCAN and HSE06 on the channel's crystal in our DFT code (8 atoms): 8 s on 16 vCPUs (Intel Xeon).", "melt, quench and vibrations of the glass with PET-MAD, 6 runs (110 atoms): 908 to 1,233 s each on 4 vCPUs (Intel Xeon).", "r²SCAN relaxation of the glass in our DFT code, 6 runs (110 atoms): 151 to 735 s each on 16 vCPUs (AMD EPYC, Intel Xeon).", "levels of the glass in our DFT code, once with HSE06 and twice with dielectric-dependent PBE0, 6 runs (110 atoms): 207 to 403 s each on 16 vCPUs (AMD EPYC, Intel Xeon).", "melt and quench of the insulator on the channel with PET-MAD, 10 runs (280 atoms): 691 to 2,024 s each on 16 vCPUs (AMD EPYC, Intel Xeon).", "r²SCAN relaxation of the stack in our DFT code, 10 runs (376 atoms): 154 to 596 s each on 16 vCPUs (AMD EPYC, Intel Xeon)."]}